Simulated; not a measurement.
{"formula": "BaRuO3", "space_group": "P6_3/mmc", "property": "electric field gradients and quadrupole couplings", "method": {"name": "r²SCAN", "program": "dft", "known_error": "In our tests on 74 crystals, none a known magnet or with a U, 83 quadrupole couplings lay typically 10% from the measured ones, but small ones can be far off, and in four salts with nearly degenerate d orbitals Fe's Mössbauer splittings were mostly 1.6 to 3 times too large."}, "notes": ["The gradients are for atoms at rest. Vzz is the tensor's principal value of largest size. A coupling is the size of eQVzz/h, for the isotope's tabulated quadrupole moment Q (Stone, IAEA, INDC(NDS)-0833, 2021). A site's number counts its element's sites in the structure's order.", "The gradients are those of the magnetic state, whose order, uneven filling of the orbitals or slight distortion can give a site a gradient or an asymmetry that the structure's symmetry forbids. Where it makes a site's atoms differ, the largest is given. An NQR line leaves out the hyperfine field of that order, which would split it.", "The remaining notes are on the crystal's structure and ground state.", "Without a U, r²SCAN can turn an insulating oxide or halide with moments into a metal.", "r²SCAN can give a metal moments that are too large, or that the real one lacks, and can choose the wrong order."], "caution": "Some of these results are doubtful; see the notes after them.", "values": {"sites": {"Ba1": {"Vzz_1e21_V_per_m2": 5.89, "asymmetry": 0.0, "isotope": "137Ba", "quadrupole_coupling_size_MHz": 33.6, "highest_NQR_line_MHz": 16.8}, "Ba2": {"Vzz_1e21_V_per_m2": 2.77, "asymmetry": 0.0, "isotope": "137Ba", "quadrupole_coupling_size_MHz": 15.8, "highest_NQR_line_MHz": 7.9}, "Ru": {"Vzz_1e21_V_per_m2": 3.52, "asymmetry": 0.0, "isotope": "101Ru", "quadrupole_coupling_size_MHz": 39.1, "highest_NQR_line_MHz": 11.7}, "O1": {"Vzz_1e21_V_per_m2": 8.64, "asymmetry": 0.08, "Vzz_axis": "towards a neighbouring Ru", "isotope": "17O", "quadrupole_coupling_size_MHz": 5.35, "highest_NQR_line_MHz": 1.6}, "O2": {"Vzz_1e21_V_per_m2": -7.96, "asymmetry": 0.16, "Vzz_axis": "at right angles to c", "isotope": "17O", "quadrupole_coupling_size_MHz": 4.93, "highest_NQR_line_MHz": 1.47}}}, "structure": {"cell": {"a": 5.748, "c": 9.54}, "sites": [["Ba", "2a", 0, 0, 0], ["Ba", "2c", "1/3", "2/3", 0.25], ["Ru", "4f", "1/3", "2/3", 0.6152], ["O", "6g", 0.5, 0, 0], ["O", "6h", 0.821, 0.642, 0.25]], "relaxed_in": "r²SCAN", "starting_structure": "a calculated one from the Materials Project"}, "ground_state": {"method": "r²SCAN", "program": "dft", "energy_above_hull_meV_per_atom": 0, "magnetic_order": "antiferromagnetic"}, "notes_on_the_results": {"notes": ["By Löwdin's projections, O1's p orbital along the axis of Vzz holds 1.51 electrons, and the two across it 1.71 each on average; O2's p orbital along the axis of Vzz holds 1.75 electrons, and the two across it 1.56 each on average. These counts move charge from anions to cations, so they compare only between sites with like neighbours, and to about 0.03 electron. So small an imbalance says little about the gradient.", "At Ba1, Ba2 and Ru, a coarser mesh of k-points may change the gradient by up to a quarter, or by 0.04 × 10²¹ V/m² where it is small.", "The remaining notes are on the crystal's structure and ground state.", "The Ru ions lie on a symmetry axis and, by a rough count from the net moment, may have their d level partly filled, and no run started from a Jahn–Teller distortion that alternates from ion to ion. So r²SCAN could have missed a gap that needs such a distortion, or an order of the orbitals or charges.", "The ground state leaves out spin–orbit coupling, which is strong on Ru, and can change or remove the moments, and with them the order and any gap."]}, "run_times": {"this_property": ["r²SCAN single point with electric field gradients, 2 runs (20 atoms, spin-polarised): 28 s (486 k-points) and 41 s (847 k-points) on 16 vCPUs.", "r²SCAN single point (20 atoms, 486 k-points, spin-polarised): 28 s on 16 vCPUs (AMD EPYC).", "Together these used 26 vCPU-minutes."]}}